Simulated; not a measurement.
{"formula": "C11H13NO3S", "space_group": "P-1", "property": "orbital make-up of the electronic states", "method": {"name": "r²SCAN+rVV10, with Löwdin's projections of the states", "program": "our DFT code", "known_error": "In our tests on 61 crystals, our DFT code and VASP agreed within 0.05 eV on a centre and 1 point on a share nine times in ten, but another choice of orbitals often changes a share by 10 to 60% of itself, and typically moves a centre by 0.1 eV, or by 0.3 for an early metal's d and 0.7 for a metal's p."}, "notes": ["Our DFT code projects the states on free atoms' orbitals, made orthogonal by Löwdin's method, and our own script averages over energy, so counts and shares are approximate.", "A shell's centre is the mean energy of the middle 80% of its filled states, over all its element's atoms, and its marks are the means around their 10% and 90% points. Its count includes its share of the bonds, so a formally empty shell has one too.", "Energies are from the valence-band top, and states are counted down to −12 eV. A shell may have gaps between its marks, so its centre is a mean and needn't be a level. Weight in a distant band can pull a mark far out, and the centre too.", "The shares of the highest filled and the lowest empty state are means over any states that are degenerate with them. Those within 0.3 eV can differ, since a flatter band nearby can outweigh that state.", "The rest of the states lies in shells that aren't named, such as most elements' outer s, or in no orbital, as between the atoms.", "The remaining notes are on the crystal's structure and ground state.", "In a crystal of molecules, the gap in r²SCAN+rVV10 was typically 35 to 45% narrower than by G₀W₀ in our tests."], "caution": "Some of these results are doubtful; see the notes after them.", "values": {"filled_shells": {"C 2p": {"electrons_per_atom": 2.9, "centre_eV": -4.87, "lower_mark_eV": -9.2, "upper_mark_eV": -1.4}, "H 1s": {"electrons_per_atom": 0.7, "centre_eV": -5.15, "lower_mark_eV": -9.4, "upper_mark_eV": -2.6}, "O 2p": {"electrons_per_atom": 4.7, "centre_eV": -3.75, "lower_mark_eV": -7.1, "upper_mark_eV": -1.1}, "N 2p": {"electrons_per_atom": 3.4, "centre_eV": -4.9, "lower_mark_eV": -10.3, "upper_mark_eV": -0.2}, "S 3p": {"electrons_per_atom": 1.5, "centre_eV": -7.35, "lower_mark_eV": -10.0, "upper_mark_eV": -4.4}}, "shares_within_0.3_eV_of_the_valence_band_top_percent": {"C 2p": 58, "N 2p": 28, "O 2p": 9, "H 1s": 2, "the rest": 2}, "shares_within_0.3_eV_of_the_conduction_band_bottom_percent": {"C 2p": 70, "O 2p": 21, "H 1s": 3, "S 3p": 1, "N 2p": 1, "the rest": 4}, "shares_of_the_highest_filled_state_percent": {"C 2p": 61, "N 2p": 27, "O 2p": 8, "H 1s": 2, "the rest": 2}, "shares_of_the_lowest_empty_state_percent": {"C 2p": 70, "O 2p": 21, "H 1s": 3, "S 3p": 1, "N 2p": 1, "the rest": 4}}, "structure": {"cell": {"a": 7.654, "b": 8.007, "c": 9.429, "alpha": 87.5, "beta": 84.93, "gamma": 63.02}, "sites": [["C", "2i", 0.0511, 0.1926, 0.0558], ["C", "2i", 0.1303, 0.0693, 0.1851], ["C", "2i", 0.1954, 0.3463, 0.7082], ["C", "2i", 0.196, 0.1872, 0.653], ["C", "2i", 0.229, 0.4685, 0.6156], ["C", "2i", 0.2362, 0.1471, 0.5089], ["C", "2i", 0.2667, 0.4338, 0.4689], ["C", "2i", 0.2763, 0.2675, 0.4143], ["C", "2i", 0.2914, 0.5768, 0.3796], ["C", "2i", 0.3216, 0.5469, 0.2194], ["C", "2i", 0.3316, 0.0464, 0.216], ["H", "2i", 0.0414, 0.3317, 0.0692], ["H", "2i", 0.0271, 0.1237, 0.2791], ["H", "2i", 0.0952, 0.7902, 0.9607], ["H", "2i", 0.1489, 0.1296, 0.9608], ["H", "2i", 0.1452, 0.9295, 0.1669], ["H", "2i", 0.1688, 0.0886, 0.7224], ["H", "2i", 0.1722, 0.3722, 0.8217], ["H", "2i", 0.1783, 0.5991, 0.1756], ["H", "2i", 0.2288, 0.5944, 0.6532], ["H", "2i", 0.237, 0.0208, 0.4721], ["H", "2i", 0.4002, 0.9352, 0.2934], ["H", "2i", 0.4032, 0.6182, 0.1686], ["H", "2i", 0.4291, 0.0079, 0.1189], ["O", "2i", 0.2812, 0.7208, 0.426], ["O", "2i", 0.352, 0.7618, 0.7778], ["O", "2i", 0.4391, 0.2842, 0.0249], ["N", "2i", 0.3203, 0.2228, 0.2687], ["S", "2i", 0.4542, 0.3092, 0.173]], "relaxed_in": "r²SCAN+rVV10", "starting_structure": "a measured one from the Crystallography Open Database"}, "ground_state": {"method": "r²SCAN+rVV10", "program": "our DFT code", "energy_above_hull_meV_per_atom": 207, "magnetic_order": "none"}, "notes_on_the_results": {"notes": ["What a shell has below the lowest energy that is counted, as in the 2s bands of N, O and F, is left out, so its count can be short. That limit may run through a band here, so the marks and centres of N 2p and S 3p may depend on it.", "The remaining notes are on the crystal's structure and ground state.", "Its volume ends 7% smaller than in the measured structure from which it began. The calculation leaves out thermal and zero-point expansion."]}, "run_times": {"this_property": ["Our DFT code, r²SCAN+rVV10 single point with density of states (58 atoms, 48 k-points, 384-point k-mesh for the density of states): 2.7 min on 16 vCPUs (Intel Xeon)."]}}